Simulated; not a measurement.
{"formula": "SnGeS3", "space_group": "P2_1/c", "property": "point defect", "of": {"defect": "Sn on Ge's site"}, "method": {"name": "r²SCAN+rVV10 supercell at one k-point, searched from several starting structures in PBEsol, corrected for its size, and set against HSE06's band edges", "program": "VASP 6.6.1, with our DFT code for the band edges and the permittivity, and pydefect 0.10.1 for the correction", "known_error": "This sort of defect wasn't checked systematically, but donors' levels deeper than 0.1 eV were 0.4 eV from measured ones on average, and anion vacancies' 0.6 eV, and localised holes were up to 0.8 eV too deep; formation energies were 0.5 eV off for Schottky and Frenkel pairs, nearly all in halides, and a like calculation of neutral oxygen vacancies was 0.8 eV off."}, "notes": ["Charges from +2 to −2 were calculated, in a supercell of 60 atoms whose images lie 10.1 Å apart. There, at one mean-value k-point, away from Γ, VASP relaxed 19 defect structures with PBEsol, and then, with r²SCAN+rVV10, the best at each charge that the defect held. A relaxation stops, often at its first step in the second functional, once it is predicted to gain under 4 meV more in the first or 8 meV in the second, and that gain is counted. One that runs out of steps may have up to 50 meV left. The size correction (after Kumagai and Oba) uses a static permittivity of 9 to 57 by axis.", "The remaining notes are on the crystal's structure and ground state.", "The gap in r²SCAN+rVV10 is typically 20 to 30% too narrow, by our tests."], "caution": "Some of these results are doubtful; see the notes after them.", "structure": {"cell": {"a": 7.312, "b": 10.14, "c": 6.849, "beta": 105.2}, "sites": [["Sn", "4e", 0.1234, 0.0802, 0.2743], ["Ge", "4e", 0.3177, 0.7093, 0.4966], ["S", "4e", 0.0529, 0.6769, 0.9196], ["S", "4e", 0.2225, 0.5054, 0.415], ["S", "4e", 0.4907, 0.2159, 0.6873]], "relaxed_in": "r²SCAN+rVV10", "starting_structure": "a measured one from the Crystallography Open Database"}, "values": {"host_band_gap_eV": 2.17, "stable_charges": [1, 0], "further_charges_may_be_stable": true, "transition_levels": [{"charges": "+1/0", "above_valence_band_eV": 0.03, "below_conduction_band_eV": 2.13}], "formation_energy_with_fermi_level_at_valence_band_top_eV": {"+1": 0.36, "0": 0.39}, "formation_energy_with_fermi_level_in_mid_gap_eV": 0.39, "growth_for_these_energies": {"favours_the_defect": "most", "chemical_potentials_from_elements_at_0_K_eV": {"Sn": -0.52, "Ge": -0.17}, "in_equilibrium_with": ["solid Sn₂S₃ from the Materials Project"]}, "opposite_growth": {"chemical_potentials_from_elements_at_0_K_eV": {"Sn": -0.47, "Ge": 0.0}, "in_equilibrium_with": ["elemental Ge", "solid GeS₂ from the Materials Project"], "adds_to_formation_energy_eV": 0.13}, "unpaired_electrons": {"+1": 1, "0": 0}}, "ground_state": {"method": "r²SCAN+rVV10", "program": "our DFT code", "energy_above_hull_meV_per_atom": 0, "magnetic_order": "none"}, "notes_on_the_results": {"notes": ["Aligned by the mean electrostatic potential, HSE06's valence-band top lies 0.22 eV below r²SCAN+rVV10's, and its conduction-band bottom 0.28 eV above r²SCAN+rVV10's, whose gap is 1.67 eV with the supercell's settings. These values leave out spin–orbit coupling, which hardly changes the ground state's gap. Unless it is said below, a deep level stays put while those edges move, so its depth changes by that edge's shift.", "At the level (+1/0) the hole is localised on a single Sn (one with 5 S neighbours). Its energy is taken from the orbital that it empties, in the distorted cell with that orbital filled, since r²SCAN would spread it out, and moves with the valence-band top from r²SCAN to HSE06. In our tests holes that spread this far over their neighbours came out 0.2 to 0.3 eV too deep in a cell of the usual size.", "At a charge of 0, it has 4 S at 2.38 to 2.41 Å, where Ge had 4 S at 2.20 to 2.25 Å. At a charge of −2, it has 4 S at 2.58 to 2.93 Å, where Ge had 4 S at 2.20 to 2.25 Å, and lies 0.3 Å off the site, and one S atom has moved 1.0 Å away from the defect's site. At a charge of +1 the defect has the localised hole. 32% of its orbital is on one Sn, with 39% in all on four S nearby. The Sn's 5 bonds to S, of 2.65 to 2.97 Å, shorten by between 0.10 and 0.16 Å. The Sn moves 0.25 Å relative to those neighbours.", "The following capture's numbers are only for information, and aren't settled, since the energy of one of its two charges isn't. At a charge of −2 the defect can capture a hole from the valence-band top, which frees 1.31 eV. The atoms then move, by 5.9 amu^½ Å in mass-weighted distance, and give 0.57 eV to phonons, so the emission peaks at 0.74 eV. Of that relaxation, 0.13 eV is the correction for the cell's size, mostly for the ions' polarisation beyond it. The motion and its forces are only those within the cell. By the forces that set off that motion, the phonons' mean energy is 24 meV, and so the Huang–Rhys factor is 24. That makes the band 0.28 eV wide at half its height in the cold, and 0.42 eV at 300 K. The two states' parabolas cross 0.24 eV up, which is the classical barrier to capture without light. Any error in HSE06's gap passes into these energies. This capture is at the level (−1/−2), 1.31 eV above the valence-band top and 0.85 eV below the conduction-band bottom. That isn't among the levels above, since the state at a charge of −1 misses being stable by 0.21 eV where it comes nearest. In that state, with one unpaired electron and 65% of the atoms' spin on one Sn and two S, it has 4 S at 2.48 to 2.63 Å, where Ge had 4 S at 2.20 to 2.25 Å.", "At a charge of −2, but for the move of the conduction-band bottom to HSE06's, electrons are bound hardly more deeply than in the perfect crystal, if at all, and may lie on the host. So that charge isn't counted. Whether a charge more negative than 0 is stable isn't known, since that turns on an energy that this method can't give.", "These numbers aren't settled, and are only for information. With the Fermi level at the valence-band top, the formation energy came out at 2.12 eV at a charge of −1 and 3.44 eV at −2. Counted from the valence-band top, the runs put the level (0/−2) at 1.52 eV.", "With the Fermi level at the valence-band top, the formation energy is 1.79 eV at a charge of +2. By these runs that charge is never stable, and in a larger cell the defect may not keep it.", "At a charge of +1 the hole is no deeper than so loose a carrier can come out too deep, so it may not be localised at all. The level (+1/0) lies so near the valence-band top that the charge +1 may not be stable. An electron that might trap itself beside it wasn't sought. Only the nearest neighbours are listed, so longer bonds may be left out.", "The remaining notes are on the crystal's structure and ground state.", "Learned potentials relaxed some other structures of this formula and put them higher, and DFT didn't calculate them, so one may still be lower."]}, "run_times": {"this_property": ["Our DFT code, r²SCAN single point (20 atoms, 20 k-points): 8 s on 4 vCPUs (AMD EPYC).", "Our DFT code, r²SCAN single point (20 atoms, 90 k-points): 15 s on 16 vCPUs (AMD EPYC).", "Our DFT code, r²SCAN single point with band energies, 2 runs (20 atoms, 20 k-points): 9 s (bands at 30 k-points) and 16 s (bands at 78 k-points) on 16 vCPUs (AMD EPYC).", "Our DFT code, r²SCAN single point with band energies (20 atoms, 20 k-points, bands at 10 k-points): 10 s on 4 vCPUs (AMD EPYC).", "Our DFT code, HSE06 single point with band energies (20 atoms, 24 k-points, bands at 2 k-points): 2.1 min on 32 vCPUs (AMD EPYC).", "Our DFT code, r²SCAN single point with band energies (20 atoms, 40 k-points, bands at 4 k-points): 20 s on 4 vCPUs (AMD EPYC).", "Our DFT code, r²SCAN DFPT Γ-point phonons, permittivity and Born charges with their ground state (20 atoms, 32 k-points, further k-points of its own for the field's response): 88 s on 16 vCPUs (AMD EPYC).", "Our DFT code, r²SCAN DFPT Γ-point phonons with their ground state (20 atoms, 120 k-points): 2.5 min on 16 vCPUs (AMD EPYC).", "pydefect, finite-size charge corrections, 23 runs: 2 to 12 s each on 4 vCPUs (AMD EPYC), summing to 97 s.", "Its runs, timed or not, include those on the perfect crystal, and any on an element, but not those behind its hull of competing phases."]}}